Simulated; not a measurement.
{"formula": "KAlH4P4O14", "space_group": "P-1", "property": "dielectric response", "method": {"name": "r²SCAN perturbation theory for the field, and r²SCAN+rVV10 finite displacements for the vibrations, at 0 K", "program": "dft"}, "notes": ["Any group that turns in the real crystal, and would add to the static permittivity, is held here in one orientation.", "The indices and the reflectance, at normal incidence, hold well below the gap and above the vibrations, and the polarisability is by Clausius and Mossotti's relation. A single permittivity is a mean over directions, and the single index and the reflectance follow from the mean electronic permittivity. The principal indices are listed lowest first, and the birefringence is their spread.", "Tensors have x along a and y in the plane of a and b, and a Born tensor is that of the atom at its site's listed position, with a row for each direction of the field. An element's sites are numbered in the structure's order.", "The listed frequencies are harmonic, at Γ and transverse, with each degenerate set given once. Stability away from Γ wasn't calculated.", "The remaining notes are on the crystal's structure and ground state.", "The gap in r²SCAN+rVV10 is typically 20 to 30% too narrow, by our tests."], "caution": "Some of these results are doubtful; see the notes after them.", "structure": {"cell": {"a": 4.849, "b": 7.377, "c": 7.648, "alpha": 82.54, "beta": 84.25, "gamma": 74.63}, "sites": [["K", "1a", 0, 0, 0], ["Al", "1c", 0, 0.5, 0], ["H", "2i", 0.1224, 0.7878, 0.4156], ["H", "2i", 0.3093, 0.9965, 0.616], ["P", "2i", 0.3156, 0.2368, 0.3175], ["P", "2i", 0.4214, 0.6085, 0.2294], ["O", "2i", 0.1667, 0.2779, 0.1478], ["O", "2i", 0.1638, 0.1614, 0.4794], ["O", "2i", 0.2483, 0.629, 0.0709], ["O", "2i", 0.2644, 0.4111, 0.8129], ["O", "2i", 0.3054, 0.7807, 0.3364], ["O", "2i", 0.3696, 0.4319, 0.3606], ["O", "2i", 0.3817, 0.8982, 0.7174]], "relaxed_in": "r²SCAN+rVV10", "starting_structure": "a calculated one from the Materials Project"}, "values": {"static_permittivity": 5.28, "electronic_permittivity": 2.42, "ionic_permittivity": 2.86, "refractive_index": 1.55, "principal_refractive_indices": [1.526, 1.561, 1.577], "birefringence": 0.051, "reflectance_below_the_gap": 0.047, "electronic_polarisability_Å3_per_formula_unit": 20.0, "static_permittivity_tensor": [[5.2, -0.33, -0.19], [-0.33, 5.5, -0.47], [-0.19, -0.47, 5.13]], "electronic_permittivity_tensor": [[2.4, -0.04, -0.03], [-0.04, 2.41, -0.06], [-0.03, -0.06, 2.44]], "born_charges_e": [{"site": "K", "mean": 1.25, "tensor": [[1.09, 0.02, -0.08], [-0.04, 1.44, 0.04], [0.01, 0.06, 1.22]]}, {"site": "Al", "mean": 3.2, "tensor": [[3.61, -0.43, -0.26], [-0.09, 2.59, -0.13], [0.47, -0.16, 3.4]]}, {"site": "H1", "mean": 0.91, "tensor": [[1.26, -0.25, -0.64], [-0.45, 0.5, 0.34], [-0.81, 0.24, 0.97]]}, {"site": "H2", "mean": 0.88, "tensor": [[0.5, -0.26, 0.34], [-0.3, 1.15, -0.78], [0.27, -0.63, 0.98]]}, {"site": "P1", "mean": 3.42, "tensor": [[3.14, 0.18, 0.14], [0.07, 3.71, -0.23], [0, -0.73, 3.42]]}, {"site": "P2", "mean": 3.45, "tensor": [[3.46, -0.04, -0.12], [0.15, 3.41, -0.05], [-0.11, 0.34, 3.47]]}, {"site": "O1", "mean": -1.55, "tensor": [[-1.35, 0.14, -0.52], [0.09, -1.34, 0.36], [-0.52, 0.42, -1.96]]}, {"site": "O2", "mean": -1.67, "tensor": [[-1.55, 0.1, 0.51], [0.17, -1.41, 0.45], [0.6, 0.47, -2.05]]}, {"site": "O3", "mean": -1.58, "tensor": [[-1.77, -0.12, -0.46], [-0.12, -1.21, -0.02], [-0.59, -0.1, -1.75]]}, {"site": "O4", "mean": -1.54, "tensor": [[-2.18, 0.31, 0.48], [0.16, -1.04, -0.13], [0.43, -0.22, -1.41]]}, {"site": "O5", "mean": -1.45, "tensor": [[-1.28, 0.28, 0.42], [0.34, -1.58, -0.63], [0.42, -0.61, -1.49]]}, {"site": "O6", "mean": -1.63, "tensor": [[-1.18, -0.69, 0.06], [-0.77, -2.47, 0.4], [0.15, 0.48, -1.25]]}, {"site": "O7", "mean": -1.46, "tensor": [[-1.4, 0.57, -0.05], [0.73, -1.74, 0.32], [-0.08, 0.39, -1.23]]}], "infrared_active_frequencies_cm-1": [81, 98, 117, 157, 178, 209, 246, 252, 286, 303, 326, 332, 377, 389, 398, 470, 495, 525, 549, 575, 614, 617, 739, 803, 922, 955, 995, 1017, 1093, 1116, 1164, 1191, 1216, 1299, 2701, 2948], "permittivity_that_each_adds": [0.13, 0.13, 0.18, 0.08, 0.05, 0.06, 0.17, 0.26, 0.03, 0.04, 0.03, 0.04, 0.12, 0.02, 0.1, 0.23, 0.05, 0.14, 0.05, 0.11, 0.08, 0.02, 0.02, 0.05, 0.09, 0.06, 0.06, 0.01, 0.12, 0.05, 0.07, 0.06, 0.01, 0.02, 0.07, 0.05], "other_optical_frequencies_cm-1": [76, 98, 156, 177, 184, 229, 244, 266, 293, 301, 356, 360, 417, 477, 513, 521, 534, 547, 618, 762, 764, 920, 945, 985, 1016, 1075, 1107, 1157, 1222, 1242, 1345, 2716, 2838], "highest_polar_longitudinal_frequency_cm-1": 3038}, "ground_state": {"method": "r²SCAN+rVV10", "program": "dft", "energy_above_hull_meV_per_atom": 0, "magnetic_order": "none"}, "notes_on_the_results": {"notes": ["Light that passes straight through the layers has indices of 1.539 and 1.563, which differ by 0.025.", "For a field straight across the layers the static permittivity is 5.13. Of the 2.86 that the ions add to the mean permittivity, 0.26 comes from the vibration at 252 cm⁻¹ (kinetic energy 83% O) and 0.23 from that at 470 cm⁻¹ (48% Al, 39% O and 12% P). The lowest vibration that adds 0.1 or more is at 81 cm⁻¹ (60% K and 32% O), and adds 0.13. The polar vibrations' mean frequency, weighted by what each adds and taken over inverse squares, is 207 cm⁻¹.", "The lowest optical vibration's kinetic energy is 87% O and 12% P, and the highest one's 93% H.", "A proton lies in a short hydrogen bond, which harmonic vibrations describe poorly.", "The structure's symmetry forbids piezoelectricity."], "on_the_method": {"known_error": "In our tests against measurements, in r²SCAN, electronic permittivities of main-group and closed-shell compounds were typically 4% too high (65 crystals), and static ones under 20 were 4% off (85, mostly measured at room temperature), but no tested crystal was molecular or hydrogen-bonded."}}, "run_times": {"this_property": ["r²SCAN+rVV10 finite-difference Γ-point phonons with their ground state (24 atoms, 40 k-points): 4.1 min on 16 vCPUs (AMD EPYC).", "r²SCAN DFPT permittivity and Born charges with their ground state (24 atoms, 40 k-points, further k-points of its own for the field's response): 21 s on 16 vCPUs (AMD EPYC).", "Together these used 71 vCPU-minutes."]}}